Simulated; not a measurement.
{"formula": "RuS3O9", "space_group": "Cc", "property": "Mössbauer parameters", "of": {"nucleus": "99Ru"}, "method": {"name": "r²SCAN", "program": "dft", "known_error": "In our tests its isomer shifts missed 11 measured ones by 0.06 mm/s on average, of a range of 1.9."}, "notes": ["The parameters are for atoms at rest. Velocities are for the γ ray of 89.4 keV. The coupling is eQVzz, for the excited level's tabulated quadrupole moment Q of +231 mb (Stone, IAEA, INDC(NDS)-0833, 2021).", "The isomer shift is against Ru metal, from the density at the nucleus by a straight line that is fitted to the measured shifts of 11 sites. Four of those are complex ions, which we calculated in salts of our own choice. We haven't compared this nucleus's calculated couplings with measured ones.", "The remaining notes are on the crystal's structure and ground state.", "The gap in r²SCAN is typically 20 to 30% too narrow, by our tests."], "structure": {"cell": {"a": 12.879, "b": 7.667, "c": 9.354, "beta": 130.02}, "sites": [["Ru", "4a", 0, 0.2332, 0], ["S", "4a", 0.0952, 0.4214, 0.7863], ["S", "4a", 0.2016, 0.0563, 0.2265], ["S", "4a", 0.3408, 0.4531, 0.633], ["O", "4a", 0.0245, 0.4252, 0.8637], ["O", "4a", 0.0626, 0.2778, 0.6686], ["O", "4a", 0.0945, 0.4049, 0.2226], ["O", "4a", 0.1657, 0.1094, 0.0442], ["O", "4a", 0.2551, 0.3991, 0.9656], ["O", "4a", 0.2556, 0.3093, 0.5897], ["O", "4a", 0.3307, 0.1303, 0.3974], ["O", "4a", 0.3807, 0.4491, 0.2956], ["O", "4a", 0.4583, 0.4217, 0.6457]], "relaxed_in": "r²SCAN", "starting_structure": "a calculated one from the Alexandria database"}, "values": {"sites": {"Ru": {"isomer_shift_mm_per_s": -0.83, "quadrupole_coupling_mm_per_s": -0.82, "Vzz_1e21_V_per_m2": -10.6, "asymmetry": 0.26, "Vzz_axis": "towards a neighbouring O"}}}, "ground_state": {"method": "r²SCAN", "program": "dft", "energy_above_hull_meV_per_atom": 45, "magnetic_order": "none"}, "notes_on_the_results": {"notes": ["By Löwdin's projections, Ru's d orbitals hold 6.54 electrons, and dxy + dx²−y² − (dxz + dyz)/2 − dz² is −0.23, with z along the axis of Vzz. These counts move charge from anions to cations, so they compare only between sites with like neighbours, and to about 0.03 electron. A positive imbalance makes Vzz more positive, but uneven p orbitals, which aren't counted, often outweigh it."]}, "run_times": {"this_property": ["r²SCAN single point with electric field gradients (26 atoms, 108 k-points): 15 s on 16 vCPUs (AMD EPYC).", "r²SCAN single point (26 atoms, 108 k-points): 25 s on 16 vCPUs (AMD EPYC).", "Together these used 11 vCPU-minutes."]}}